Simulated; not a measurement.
{"molecule": "Cu(O2CH)2", "what": "How bis(formato)copper ionises, takes up an electron and breaks into ions, in the gas", "formula": "C2H2CuO4", "ligands": {"O2CH": "formato"}, "about": "Each species is calculated as one molecule in vacuum, in its lowest form found. Molecules are chosen to fill series, and some have never been made.", "series": ["The ions of M(O2CH)2, in the gas", "The ions of CuX2, in the gas", "Ions by the loss of O2CH from M(O2CH)2, in the gas", "Ions by the loss of X from CuX2, in the gas"], "method": {"program": "PySCF 2.15.1, with density fitting. Our own code converges most of its orbitals, by direct minimisation, moves the atoms, and does some of its sums in a faster order.", "structures": "Relaxed in ωB97X-D3(BJ) and def2-TZVP (def2-SVP on C and H past 12 atoms), with core potentials beyond Kr, and with diffuse s and p functions for an anion. Differences of its forces gave the harmonic vibrations. Hirshfeld's charges and spins rest on spherical, spin-restricted Hartree–Fock atoms in their ground configurations, with fractional fillings.", "search": "A neutral's shapes, conformers and spins were searched with the learned potential OrbMol-v2, and then with DFT. Each ion was relaxed in its likely spins, first in def2-SVP, from the neutral's structure, from forms that the potential proposed and, with up to 8 atoms, from stretched and bent ones. It's the lowest form that any start reached, even if its bonds changed. Other isomers weren't searched for, and may lie lower.", "energies": "Differences of single points on those structures, with all electrons and scalar relativity (X2C), in x2c-TZVPPall with diffuse s, p and d functions (on H, x2c-TZVPall with a diffuse s). Each electronic state is the lowest found in ωB97X-D3(BJ), and the other methods start from it. Open shells are unrestricted, and so is a singlet where that was found to lower it. The main method is ωB97M-V, whose VV10 term is added after convergence, and B2GP-PLYP is a double hybrid. Each species has the spin that is lowest in ωB97M-V, unless all three other functionals put another lower. PBE0, and r²SCAN more so, tend to spread a hole or an extra electron too widely, which makes such ions too stable. An anion counts only if it holds its electron, in ωB97M-V and at its own structure, since the energy of one that doesn't depends on the basis.", "CCSD(T)": "On BHandHLYP's determinant of the same state, in x2c-QZVPPall with diffuse s to f functions (on H, x2c-TZVPPall with diffuse s and p). The empty orbitals are cut to the natural ones with fillings over about 10⁻⁴, and MP2 adds the rest. The valence is correlated, with the outer core of groups 1 to 12 and the filled d shell of groups 13 and 14. It isn't extrapolated to a complete basis.", "shared_terms": "Every method's value includes the same spin–orbit shift, from two-component X2C with Boettger's screening, in a split-valence basis, with 30% exact and 70% non-collinear Slater exchange, whose spin part is scaled where a transition metal's spin would otherwise change. In tests that scaling itself lowered a state by up to 0.14 eV (2% of an ionisation energy), and which states had it isn't recorded. The shift can also miss much of a degenerate level's lowering, which matters most in small radicals of heavy metals. Adiabatic values and thresholds are for 0 K, with the same unscaled zero-point energies. Vertical ones have none. An affinity is positive where the anion lies below the neutral.", "neutrals_whose_search_was_refined_in_PBE0-D3(BJ)_in_dft": ["O2CH"]}, "checks_against_measurements": ["On 24 measured vertical ionisation energies of transition metals' compounds (d⁰ and d¹⁰ halides and oxides, metallocenes and two carbonyls), ωB97M-V is off by a mean of 0.22 eV (2.3%), which passes the limit of 5% that was set beforehand, as do its trends. It had no case like this one, so this counts as unchecked.", "On 23 measured adiabatic ionisation energies of transition metals' compounds (small oxides, carbonyls, Cp compounds and three monofluorides), ωB97M-V is off by a mean of 0.22 eV (2.9%), which passes the limit of 5% that was set beforehand, as do its trends. It had no case like this one, so this counts as unchecked.", "On 36 measured adiabatic electron affinities of transition metals' compounds (mostly oxides and carbonyls, with only two halides), ωB97M-V is off by a mean of 0.20 eV (9.8%), which passes the limit of 12% that was set beforehand, as do its trends. It had no case like this one, so this counts as unchecked.", "On 14 measured vertical detachment energies (two thirds of them of metal halides' closed-shell anions), ωB97M-V is off by a mean of 0.13 eV (2.7%), but that is too few to judge. It gave no value for 1 more. Its mean signed error is -2.0%, and its largest is 0.22 eV. Its differences between related molecules are 17% off, and 5 of the 5 that are clearly not zero have the right sign. The other methods' mean errors are PBE0-D3(BJ) 11.1% on 14, r²SCAN-D4 15.0% on 14, B2GP-PLYP-D3(BJ) 5.4% on 14, CCSD(T) 1.2% on 14.", "On 16 measured thresholds of dissociative ionisation (of halomethanes, three hydrides and three carbonyls), ωB97M-V is off by a mean of 0.25 eV (2.1%), which passes the limit of 3% that was set beforehand, as do its trends. It had no case like this one, so this counts as unchecked.", "Vertical affinities and the other thresholds have no check of their own."], "check_of_the_search": "120 of these molecules, of up to 25 atoms, were drawn at random and calculated again from other starts, with twice the search. Of 63 main-group ones, 59 kept their ionisation energies and adiabatic affinity within 0.05 eV (about 0.5% of an ionisation energy), and in 1 a value changed by over 0.2 eV or only one search found the ion. Of 57 with a transition metal, 54 kept their ionisation energies and adiabatic affinity within 0.05 eV (about 0.5% of an ionisation energy), and in none a value changed by over 0.2 eV or only one search found the ion.", "check_in_a_second_code": "Psi4 1.11 repeated ωB97M-V's single points for 56 small molecules drawn at random, from its own first guess and with no search for the electronic state. Of 99 adiabatic ionisation energies and affinities, 88 agree within 0.02 eV (about 0.2% of an ionisation energy, or 1% of an affinity), and 9 differ by over 0.1 eV. In 8 of those Psi4's total energies are the higher, as they would be if it stopped in a higher state. The median difference is 0.3 meV. ", "doubts": ["Some of these results are doubtful; see the notes after them."], "ionisation": {"vertical_ionisation_energy": {"eV": {"ωB97M-V": 10.61, "PBE0-D3(BJ)": 10.35, "r²SCAN-D4": 9.69, "B2GP-PLYP-D3(BJ)": 9.86, "CCSD(T)": 10.39}, "agreement": "They agree on its sign, and span 0.92 eV (9% of ωB97M-V's).", "of_which_eV": {"spin–orbit": 0.0}}, "adiabatic_ionisation_energy": {"eV": {"ωB97M-V": 10.1, "PBE0-D3(BJ)": 9.86, "r²SCAN-D4": 9.25, "B2GP-PLYP-D3(BJ)": 9.58, "CCSD(T)": 9.79}, "agreement": "They agree on its sign, and span 0.85 eV (8% of ωB97M-V's).", "of_which_eV": {"zero-point": 0.02, "spin–orbit": 0.0}}, "the_ion's_relaxation_from_the_neutral's_structure_in_ωB97M-V_eV": -0.53, "the_orbital_that_is_emptied_in_ωB97M-V": {"percent_on": {"O 2p": 62, "Cu 3d": 36}, "rms_radius_Å": 1.6, "note": "One of the two states is a broken-symmetry singlet, which can make this orbital too local.", "without_that_electron_it_is_a": "singlet"}}, "attachment": {"vertical_electron_affinity": {"eV": {"ωB97M-V": 1.44, "PBE0-D3(BJ)": 1.32, "r²SCAN-D4": 1.28, "B2GP-PLYP-D3(BJ)": 2.05, "CCSD(T)": 1.68}, "agreement": "They agree on its sign, and span 0.77 eV (53% of ωB97M-V's).", "of_which_eV": {"spin–orbit": 0.0}}, "adiabatic_electron_affinity": {"the_ion_is": "rearranged", "eV": {"ωB97M-V": 2.86, "PBE0-D3(BJ)": 2.74, "r²SCAN-D4": 2.59, "B2GP-PLYP-D3(BJ)": 3.54, "CCSD(T)": 2.91}, "agreement": "They agree on its sign, and span 0.95 eV (33% of ωB97M-V's).", "of_which_eV": {"zero-point": 0.06, "spin–orbit": -0.01}}, "anion's_vertical_detachment_energy": {"the_ion_is": "rearranged", "eV": {"ωB97M-V": 4.28, "PBE0-D3(BJ)": 4.09, "r²SCAN-D4": 3.88, "B2GP-PLYP-D3(BJ)": 4.91, "CCSD(T)": 4.49}, "agreement": "They agree on its sign, and span 1.03 eV (24% of ωB97M-V's).", "of_which_eV": {"spin–orbit": -0.01}}, "the_ion's_relaxation_from_the_neutral's_structure_in_ωB97M-V_eV": -1.36, "the_extra_electron's_orbital_in_the_relaxed_anion_in_ωB97M-V": {"percent_on": {"Cu 3d": 65, "Cu 4s": 16, "O 2p": 16}, "rms_radius_Å": 1.3, "without_that_electron_it_is_a": "doublet"}, "notes": ["Cu(O2CH)2⁻ has 2 stretched or broken Cu–O bonds (3.05 Å).", "A spectrum is unlikely to show the adiabatic value, since that form is so unlike the neutral, and a barrier may lie between them.", "In the search's def2-SVP, the lowest form with the neutral's bonds is a triplet 3.5 eV higher, which may not be a minimum."]}, "breaking": {"a_threshold_is": "The least energy that an electron has to bring, for two parts at rest in their lowest forms. An ion can appear later than that, since no barrier or rate of breaking is calculated, and attachment happens only at the molecule's resonances, which aren't calculated either. A negative threshold means that the step gives out energy. To break a bond into neutrals or an ion pair, an electron usually has to excite the molecule first, which can take several eV more than the energy given. Only the breaks that are listed were calculated, and another, such as one within a ligand or the loss of H2 or HX, may need less.", "breaks": [{"parts": [{"species": "Cu(O2CH)", "name": "(formato)copper", "spins": {"Cu(O2CH)": "singlet", "Cu(O2CH)⁺": "doublet", "Cu(O2CH)⁻": "doublet"}, "in_ωB97M-V_eV": {"adiabatic ionisation energy": 8.99, "adiabatic electron affinity, to Cu(O2CH)⁻ (rearranged)": 1.13}, "notes": ["Cu(O2CH)⁻ has 1 stretched or broken Cu–O bond (3.14 Å).", "In the search's def2-SVP, the lowest form with the neutral's bonds is a doublet 0.1 eV higher, which may not be a minimum."]}, {"species": "O2CH", "name": "the neutral radical of the formato ligand", "spins": {"O2CH": "doublet", "O2CH⁺": "singlet", "O2CH⁻": "singlet"}, "in_ωB97M-V_eV": {"adiabatic ionisation energy, to O2CH⁺ (rearranged)": 7.45, "adiabatic electron affinity": 3.5}, "notes": ["O2CH⁺ has 1 stretched or broken C–H bond (1.91 Å) and 1 new O–H contact at a bonding distance (0.99 Å).", "In the search's def2-SVP, the lowest form with the neutral's bonds is a triplet 4.2 eV higher, which may not be a minimum."]}], "thresholds": [{"bond dissociation energy at 0 K": "Cu(O2CH)2 → Cu(O2CH) + O2CH", "eV": {"ωB97M-V": 3.54, "PBE0-D3(BJ)": 3.55, "r²SCAN-D4": 3.79, "B2GP-PLYP-D3(BJ)": 3.13, "CCSD(T)": 3.72}, "agreement": "They agree on its sign, and span 0.66 eV (19% of ωB97M-V's).", "of_which_eV": {"zero-point": -0.19, "spin–orbit": 0.01}}, {"dissociative ionisation": "e⁻ + Cu(O2CH)2 → Cu(O2CH)⁺ + O2CH + 2 e⁻", "eV": {"ωB97M-V": 12.53, "PBE0-D3(BJ)": 12.35, "r²SCAN-D4": 12.34, "B2GP-PLYP-D3(BJ)": 12.83, "CCSD(T)": 12.9}, "agreement": "They agree on its sign, and span 0.56 eV (4% of ωB97M-V's).", "of_which_eV": {"zero-point": -0.19, "spin–orbit": 0.0}, "dissociation_energy_of_Cu(O2CH)2⁺_into_these_in_ωB97M-V_eV": 2.42}, {"dissociative ionisation": "e⁻ + Cu(O2CH)2 → Cu(O2CH) + O2CH⁺ (rearranged) + 2 e⁻", "eV": {"ωB97M-V": 10.98, "PBE0-D3(BJ)": 11.2, "r²SCAN-D4": 11.59, "B2GP-PLYP-D3(BJ)": 10.48, "CCSD(T)": 11.14}, "agreement": "They agree on its sign, and span 1.11 eV (10% of ωB97M-V's).", "of_which_eV": {"zero-point": -0.09, "spin–orbit": 0.01}, "dissociation_energy_of_Cu(O2CH)2⁺_into_these_in_ωB97M-V_eV": 0.88}, {"dissociative attachment": "e⁻ + Cu(O2CH)2 → Cu(O2CH)⁻ (rearranged) + O2CH", "eV": {"ωB97M-V": 2.4, "PBE0-D3(BJ)": 2.26, "r²SCAN-D4": 2.32, "B2GP-PLYP-D3(BJ)": 1.91, "CCSD(T)": 2.56}, "agreement": "They agree on its sign, and span 0.65 eV (27% of ωB97M-V's).", "of_which_eV": {"zero-point": -0.22, "spin–orbit": 0.01}, "dissociation_energy_of_Cu(O2CH)2⁻_into_these_in_ωB97M-V_eV": 5.26}, {"dissociative attachment": "e⁻ + Cu(O2CH)2 → Cu(O2CH) + O2CH⁻", "eV": {"ωB97M-V": 0.04, "PBE0-D3(BJ)": 0.22, "r²SCAN-D4": 0.59, "B2GP-PLYP-D3(BJ)": -0.49, "CCSD(T)": 0.15}, "agreement": "They disagree on its sign, and span 1.08 eV.", "of_which_eV": {"zero-point": -0.13, "spin–orbit": 0.01}, "dissociation_energy_of_Cu(O2CH)2⁻_into_these_in_ωB97M-V_eV": 2.9}, {"ion pair": "e⁻ + Cu(O2CH)2 → Cu(O2CH)⁺ + O2CH⁻ + e⁻", "eV": {"ωB97M-V": 9.03, "PBE0-D3(BJ)": 9.02, "r²SCAN-D4": 9.14, "B2GP-PLYP-D3(BJ)": 9.22, "CCSD(T)": 9.33}, "agreement": "They agree on its sign, and span 0.31 eV (3% of ωB97M-V's).", "of_which_eV": {"zero-point": -0.13, "spin–orbit": 0.0}}]}], "notes": ["In ωB97M-V the lowest dissociative ionisation here is e⁻ + Cu(O2CH)2 → Cu(O2CH) + O2CH⁺ (rearranged) + 2 e⁻, at 10.98 eV. It's the lowest in the other methods too.", "Of the thresholds given, the lowest whose ion keeps its own bonds is e⁻ + Cu(O2CH)2 → Cu(O2CH)⁺ + O2CH + 2 e⁻, at 12.53 eV.", "In ωB97M-V the lowest dissociative attachment here is e⁻ + Cu(O2CH)2 → Cu(O2CH) + O2CH⁻, at 0.04 eV. It's the lowest in the other methods too."]}, "structures": [{"species": "Cu(O2CH)2", "spin": "doublet", "⟨S²⟩_in_ωB97M-V": 0.75, "starts_relaxed": {"by the learned potential": 32, "by DFT": 1}, "in_ωB97X-D3(BJ)": {"parts": [{"part": "Cu", "count": 1, "Hirshfeld_charge_e": 0.73, "Hirshfeld_spin": 0.68}, {"part": "O2CH", "count": 2, "distances_Å": {"Cu–O": [1.988, 1.988]}, "Hirshfeld_charge_e": -0.36, "Hirshfeld_spin": 0.16}], "angles_degrees": {"O–Cu–O": [66, 114, 180]}, "zero_point_energy_eV": 1.313, "atoms_Å": "Cu 0.000 0.000 0.000; O -0.131 -0.317 -1.958; C 0.982 0.270 -2.067; O 1.548 0.708 -1.027; H 1.449 0.398 -3.051; O -1.548 -0.709 1.027; C -0.981 -0.271 2.067; O 0.131 0.316 1.958; H -1.448 -0.400 3.051"}}, {"species": "Cu(O2CH)2⁺", "spin": "singlet", "spins_relaxed": ["singlet", "triplet", "quintet"], "electronic_energies_of_other_low_spins_over_this_one_eV": {"triplet": {"ωB97M-V": 0.43, "PBE0-D3(BJ)": 0.54, "r²SCAN-D4": 1.14, "B2GP-PLYP-D3(BJ)": 1.08}}, "starts_relaxed": {"by the learned potential": 60, "by DFT": 6}, "in_ωB97X-D3(BJ)": {"parts": [{"part": "Cu", "count": 1, "Hirshfeld_charge_e": 0.87}, {"part": "O2CH", "count": 1, "distances_Å": {"Cu–O": [1.864, 1.864]}, "Hirshfeld_charge_e": 0.06}, {"part": "O2CH", "count": 1, "distances_Å": {"Cu–O": [1.864, 1.864]}, "Hirshfeld_charge_e": 0.06}], "angles_degrees": {"O–Cu–O": [69, 111, 180]}, "zero_point_energy_eV": 1.332, "atoms_Å": "Cu 0.000 0.000 0.000; O -0.157 -0.325 -1.829; C 0.960 0.257 -2.012; O 1.471 0.678 -0.924; H 1.429 0.380 -2.990; O -1.470 -0.679 0.924; C -0.959 -0.259 2.012; O 0.158 0.324 1.829; H -1.427 -0.385 2.991"}}, {"species": "Cu(O2CH)2⁻", "spin": "singlet", "spins_relaxed": ["singlet", "triplet"], "starts_relaxed": {"by the learned potential": 24, "by DFT": 4}, "in_ωB97X-D3(BJ)": {"parts": [{"part": "Cu", "count": 1, "Hirshfeld_charge_e": 0.32}, {"part": "O2CH", "count": 2, "distances_Å": {"Cu–O": [1.881, 3.054]}, "Hirshfeld_charge_e": -0.66}], "angles_degrees": {"O–Cu–O": [47, 133, 180]}, "zero_point_energy_eV": 1.254, "atoms_Å": "Cu 0.000 0.000 0.000; O 0.298 -0.501 -1.788; C 0.408 0.401 -2.691; O 0.342 1.619 -2.567; H 0.586 -0.029 -3.704; O -0.341 -1.619 2.568; C -0.408 -0.401 2.691; O -0.298 0.501 1.788; H -0.586 0.029 3.703"}}], "notes_on_the_results": {"doubts": ["ωB97M-V is 0.37 eV from CCSD(T) for e⁻ + Cu(O2CH)2 → Cu(O2CH)⁺ + O2CH + 2 e⁻, so the main value is unsure.", "CCSD(T) is unsure, since its triples move it by 0.73 eV for the vertical ionisation energy (and over 0.6 eV for the adiabatic ionisation energy).", "The double hybrid lies 0.68 eV outside the other functionals' range for the adiabatic electron affinity (and over 0.6 eV for the vertical electron affinity and the anion's vertical detachment energy). Either side may be wrong, as where one determinant describes a species badly.", "In ωB97M-V, Cu(O2CH)2⁺ at the neutral's structure is a mixture of spins (⟨S²⟩ is 0.36, against 0.00 for a pure singlet), and no energy is corrected for that."]}, "run_times": ["search over shapes, conformers and spins, with the learned potential OrbMol-v2, 2 runs (5 to 9 atoms): 15 to 25 s each on 4 vCPUs (AMD EPYC).", "ωB97X-D3(BJ) relaxations of a neutral species, with its vibrations, and its single points in four functionals and with spin–orbit coupling, and its ions at that structure, its Hartree–Fock orbitals and its dipole in small fields, in PySCF (9 atoms): 1,052 s on 8 vCPUs (AMD EPYC).", "CCSD(T) in a quadruple-zeta basis, in PySCF, 6 runs (9 atoms): 545 to 5,398 s each on 32 vCPUs (AMD EPYC, Intel Xeon).", "search over the ions' shapes, conformers and spins, with the learned potential OrbMol-v2, 3 runs (4 to 9 atoms): 24 to 65 s each on 4 vCPUs (AMD EPYC).", "ωB97X-D3(BJ) relaxations of a cation, with its vibrations, and its single points in four functionals and with spin–orbit coupling, in PySCF (9 atoms): 1,704 s on 8 vCPUs (AMD EPYC).", "ωB97X-D3(BJ) relaxations of an anion, with its vibrations, and its single points in four functionals and with spin–orbit coupling, in PySCF (9 atoms): 894 s on 8 vCPUs (AMD EPYC).", "ωB97X-D3(BJ) relaxations of a neutral species, with its vibrations, and its single points in four functionals and with spin–orbit coupling, and its ions at that structure, its Hartree–Fock orbitals and its dipole in small fields, in PySCF, 2 runs (4 to 5 atoms): 156 to 455 s each on 4 vCPUs (AMD EPYC).", "CCSD(T) in a quadruple-zeta basis, in PySCF, 6 runs (5 atoms): 92 to 610 s each on 16 vCPUs (AMD EPYC, Intel Xeon).", "ωB97X-D3(BJ) relaxations of a cation, with its vibrations, and its single points in four functionals and with spin–orbit coupling, in PySCF, 2 runs (4 to 5 atoms): 100 to 323 s each on 4 vCPUs (AMD EPYC).", "ωB97X-D3(BJ) relaxations of an anion, with its vibrations, and its single points in four functionals and with spin–orbit coupling, in PySCF, 2 runs (4 to 5 atoms): 104 to 641 s each on 4 vCPUs (AMD EPYC).", "CCSD(T) in a quadruple-zeta basis, in PySCF, 3 runs (4 atoms): 13 to 82 s each on 4 vCPUs (AMD EPYC).", "a repeat of two charges' ωB97M-V single points, for the orbital between them, in PySCF (9 atoms): 125 s on 8 vCPUs (AMD EPYC)."]}